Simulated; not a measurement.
{"formula": "C12H11AgF3N3O3S2", "space_group": "P-1", "property": "electric field gradients and quadrupole couplings", "method": {"name": "r²SCAN+rVV10", "program": "dft", "known_error": "In our tests on 74 crystals, 83 quadrupole couplings of various elements lay typically 10% from the measured ones, and within 25% four times in five, though small ones can be far off."}, "notes": ["The gradients are for atoms at rest. Vzz is the tensor's principal value of largest size. A coupling is the size of eQVzz/h, for the isotope's tabulated quadrupole moment Q (Stone, IAEA, INDC(NDS)-0833, 2021). A site's number counts its element's sites in the structure's order.", "Our tests had no ²H, and no ¹⁴N in a molecule. Where water or a CH₃, NH₃ or NH₄ group turns, a measured coupling is an average, and can be far smaller.", "The remaining notes are on the crystal's structure and ground state.", "r²SCAN+rVV10 puts Cu's and Ag's filled d levels too high, so such a compound's gap is typically 0.6 to 1.1 eV too narrow, and can close."], "caution": "Some of these results are doubtful; see the notes after them.", "structure": {"cell": {"a": 8.763, "b": 9.113, "c": 10.495, "alpha": 75.87, "beta": 86.48, "gamma": 67.39}, "sites": [["Ag", "2i", 0.2312, 0.4979, 0.4167], ["C", "2i", 0.1882, 0.8038, 0.0243], ["C", "2i", 0.1954, 0.9484, 0.0385], ["C", "2i", 0.1843, 0.6879, 0.1363], ["C", "2i", 0.1959, 0.9737, 0.1635], ["C", "2i", 0.194, 0.851, 0.2719], ["C", "2i", 0.1989, 0.8699, 0.4091], ["C", "2i", 0.21, 0.1854, 0.5978], ["C", "2i", 0.251, 0.4432, 0.8268], ["C", "2i", 0.2638, 0.0307, 0.6801], ["C", "2i", 0.4337, 0.9495, 0.708], ["C", "2i", 0.4761, 0.1701, 0.5786], ["C", "2i", 0.493, 0.2168, 0.2031], ["O", "2i", 0.0441, 0.5557, 0.6262], ["O", "2i", 0.065, 0.3831, 0.1642], ["O", "2i", 0.1106, 0.752, 0.7113], ["N", "2i", 0.1898, 0.7097, 0.2577], ["N", "2i", 0.315, 0.2569, 0.5458], ["N", "2i", 0.4612, 0.979, 0.3437], ["H", "2i", 0.0807, 0.2575, 0.5707], ["H", "2i", 0.1075, 0.8343, 0.4702], ["H", "2i", 0.1819, 0.7809, 0.9287], ["H", "2i", 0.197, 0.0427, 0.953], ["H", "2i", 0.1743, 0.5749, 0.1304], ["H", "2i", 0.1808, 0.9947, 0.4097], ["H", "2i", 0.1962, 0.0871, 0.178], ["H", "2i", 0.178, 0.9725, 0.7183], ["H", "2i", 0.3681, 0.282, 0.2321], ["H", "2i", 0.5185, 0.7943, 0.8971], ["H", "2i", 0.4297, 0.7135, 0.7985], ["S", "2i", 0.0633, 0.6114, 0.7415], ["S", "2i", 0.394, 0.7303, 0.4949], ["F", "2i", 0.2286, 0.3015, 0.8621], ["F", "2i", 0.2901, 0.4759, 0.9351], ["F", "2i", 0.3809, 0.4222, 0.7487]], "relaxed_in": "r²SCAN+rVV10", "starting_structure": "a measured one from the Crystallography Open Database"}, "values": {"sites": {"Ag": {"Vzz_1e21_V_per_m2": -21.8, "asymmetry": 0.12}, "C1": {"Vzz_1e21_V_per_m2": 3.08, "asymmetry": 0.03}, "C2": {"Vzz_1e21_V_per_m2": 3.89, "asymmetry": 0.08}, "C3": {"Vzz_1e21_V_per_m2": 3.18, "asymmetry": 0.98}, "C4": {"Vzz_1e21_V_per_m2": 3.19, "asymmetry": 0.23}, "C5": {"Vzz_1e21_V_per_m2": 2.52, "asymmetry": 0.85}, "C6": {"Vzz_1e21_V_per_m2": 2.76, "asymmetry": 0.5}, "C7": {"Vzz_1e21_V_per_m2": 3.76, "asymmetry": 0.77}, "C8": {"Vzz_1e21_V_per_m2": -4.0, "asymmetry": 0.01}, "C9": {"Vzz_1e21_V_per_m2": 2.36, "asymmetry": 0.07}, "C10": {"Vzz_1e21_V_per_m2": 4.16, "asymmetry": 0.48}, "C11": {"Vzz_1e21_V_per_m2": 2.03, "asymmetry": 0.4}, "C12": {"Vzz_1e21_V_per_m2": 0.89, "asymmetry": 0.81}, "O1": {"Vzz_1e21_V_per_m2": 12.1, "asymmetry": 0.22, "isotope": "17O", "quadrupole_coupling_size_MHz": 7.49, "highest_NQR_line_MHz": 2.23}, "O2": {"Vzz_1e21_V_per_m2": 11.5, "asymmetry": 0.31, "isotope": "17O", "quadrupole_coupling_size_MHz": 7.13, "highest_NQR_line_MHz": 2.1}, "O3": {"Vzz_1e21_V_per_m2": 11.7, "asymmetry": 0.32, "isotope": "17O", "quadrupole_coupling_size_MHz": 7.23, "highest_NQR_line_MHz": 2.13}, "N1": {"Vzz_1e21_V_per_m2": -5.74, "asymmetry": 0.09, "Vzz_axis": "at 58° to its shortest bond (to C)", "isotope": "14N", "quadrupole_coupling_size_MHz": 2.84, "highest_NQR_line_MHz": 2.19}, "N2": {"Vzz_1e21_V_per_m2": -5.22, "asymmetry": 0.3, "Vzz_axis": "at 57° to its shortest bond (to C)", "isotope": "14N", "quadrupole_coupling_size_MHz": 2.58, "highest_NQR_line_MHz": 2.13}, "N3": {"Vzz_1e21_V_per_m2": -9.15, "asymmetry": 0.04, "Vzz_axis": "at 59° to its shortest bond (to C)", "isotope": "14N", "quadrupole_coupling_size_MHz": 4.52, "highest_NQR_line_MHz": 3.44}, "H1": {"Vzz_1e21_V_per_m2": 2.79, "asymmetry": 0.07, "isotope": "2H", "quadrupole_coupling_size_MHz": 0.193, "highest_NQR_line_MHz": 0.148}, "H2": {"Vzz_1e21_V_per_m2": 2.71, "asymmetry": 0.02, "isotope": "2H", "quadrupole_coupling_size_MHz": 0.187, "highest_NQR_line_MHz": 0.141}, "H3": {"Vzz_1e21_V_per_m2": 2.81, "asymmetry": 0.06, "isotope": "2H", "quadrupole_coupling_size_MHz": 0.194, "highest_NQR_line_MHz": 0.149}, "H4": {"Vzz_1e21_V_per_m2": 2.85, "asymmetry": 0.04, "isotope": "2H", "quadrupole_coupling_size_MHz": 0.197, "highest_NQR_line_MHz": 0.149}, "H5": {"Vzz_1e21_V_per_m2": 2.68, "asymmetry": 0.09, "isotope": "2H", "quadrupole_coupling_size_MHz": 0.185, "highest_NQR_line_MHz": 0.143}, "H6": {"Vzz_1e21_V_per_m2": 2.75, "asymmetry": 0.05, "isotope": "2H", "quadrupole_coupling_size_MHz": 0.19, "highest_NQR_line_MHz": 0.145}, "H7": {"Vzz_1e21_V_per_m2": 2.8, "asymmetry": 0.07, "isotope": "2H", "quadrupole_coupling_size_MHz": 0.193, "highest_NQR_line_MHz": 0.149}, "H8": {"Vzz_1e21_V_per_m2": 2.81, "asymmetry": 0.08, "isotope": "2H", "quadrupole_coupling_size_MHz": 0.194, "highest_NQR_line_MHz": 0.15}, "H9": {"Vzz_1e21_V_per_m2": 2.75, "asymmetry": 0.04, "isotope": "2H", "quadrupole_coupling_size_MHz": 0.19, "highest_NQR_line_MHz": 0.145}, "H10": {"Vzz_1e21_V_per_m2": 2.78, "asymmetry": 0.03, "isotope": "2H", "quadrupole_coupling_size_MHz": 0.192, "highest_NQR_line_MHz": 0.145}, "H11": {"Vzz_1e21_V_per_m2": 2.8, "asymmetry": 0.04, "isotope": "2H", "quadrupole_coupling_size_MHz": 0.193, "highest_NQR_line_MHz": 0.147}, "S1": {"Vzz_1e21_V_per_m2": 2.66, "asymmetry": 0.54, "isotope": "33S", "quadrupole_coupling_size_MHz": 4.46, "highest_NQR_line_MHz": 2.34}, "S2": {"Vzz_1e21_V_per_m2": -22.3, "asymmetry": 0.79, "isotope": "33S", "quadrupole_coupling_size_MHz": 37.5, "highest_NQR_line_MHz": 20.6}, "F1": {"Vzz_1e21_V_per_m2": 27.3, "asymmetry": 0.01}, "F2": {"Vzz_1e21_V_per_m2": 27.2, "asymmetry": 0.02}, "F3": {"Vzz_1e21_V_per_m2": 27.2, "asymmetry": 0.01}}}, "ground_state": {"method": "r²SCAN+rVV10", "program": "dft", "energy_above_hull_meV_per_atom": 291, "magnetic_order": "none"}, "notes_on_the_results": {"notes": ["By Löwdin's projections, N1's p orbital along the axis of Vzz holds 1.54 electrons, and the two across it 1.21 each on average; N2's p orbital along the axis of Vzz holds 1.54 electrons, and the two across it 1.22 each on average; N3's p orbital along the axis of Vzz holds 1.61 electrons, and the two across it 1.16 each on average. These counts move charge from anions to cations, so they compare only between sites with like neighbours, and to about 0.03 electron. In our tests such counts followed large changes of a gradient, but not always those of about 10%.", "Where the asymmetry is near 1, Vzz's sign and axis say little.", "The remaining notes are on the crystal's structure and ground state.", "The crystal's relaxation moved far from the starting structure.", "Its volume ends 7% smaller than in the measured structure from which it began. The calculation leaves out thermal and zero-point expansion."]}, "run_times": {"this_property": ["r²SCAN+rVV10 single point with electric field gradients (70 atoms, 60 k-points): 19 s on 16 vCPUs (AMD EPYC).", "r²SCAN+rVV10 single point (70 atoms, 60 k-points): 92 s on 16 vCPUs (Intel Xeon).", "Together these used 30 vCPU-minutes."]}}